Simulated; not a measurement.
{"material": "amorphous SiO₂/largely crystalline HfO₂ with an oxide layer of 75% Sr and 25% B", "family": "dipole layers between amorphous silica and largely crystalline hafnia", "design": {"dopant": "B", "codopant": "Sr", "share": 75}, "added_cations_1e14_per_cm2": {"B": 1.81, "Sr": 5.44}, "method": "Learned potentials made this structure. NEP89 quenched the two films, and PET-MAD relaxed them, and then, with every mass set to 25 u, melted the middle of the stack at 5000 K, held it at 3200 K for 4.5 ps, cooled it to 1400 K in 9 ps and then to 100 K, and relaxed it. r²SCAN at 500 eV (PAW, Γ point, dipole correction) then relaxed it for up to 12 steps, towards 0.12 eV/Å. Atoms tagged 0 stayed where the potentials put them, and those tagged 2 moved as one body. The undoped stacks' and crystalline oxides' values were calculated beforehand in the DFT code, with the same PAW files. A threshold shift is the vacuum step of a blank, which is the same stack with a layer of HfO₂, less this stack's.", "check_against_measurements": "This method missed its check: for six elements, differences between mean shifts were 0.32 V off, where 0.25 was allowed and predicting no change gives 0.44. That supports a large change's direction, and not its size. The other quantities are unchecked. No measured shift was compared for B. Measured with Sr alone, in other stacks: the most negative of five caps of unknown dose (Kirsch et al., Applied Physics Letters, 2008), whose shifts were 0.25 to 0.6 V in size (Sivasubramani et al., VLSI Symposium 2007).", "limits": "There is no silicon channel, gate metal or fixed charge, and the layer was put at the interface by hand. The potentials have no explicit long-range electrostatics. PET-MAD's energies favour large dipoles more than r²SCAN's do, so it probably exaggerates differences between layers. The slab's free faces can set its gap. The melt's height is fixed by an assumed volume for each oxide, which the added thickness mostly repeats.", "note": "This is one small glass. Its step scatters from glass to glass by 0.6 to 1.2 V, depending on the layer, so only the mean of many is a prediction. A state's shares are as the DFT code divides it among the atoms, and another division would give other shares.", "zero_of_the_shifts": "The blank only adds HfO₂ to HfO₂, which should shift nothing, yet its vacuum step lies 0.26 ± 0.05 V from that of the stack with no layer, for an unknown cause. So the zero of these shifts is unsure by about that much, and those from the blank were mostly more negative than the measured ones.", "threshold_shift_of_all_cells_V": {"mean": -0.932, "standard_error": 0.089, "cells": 127, "mean_from_the_stack_with_no_layer": -0.661}, "r2SCAN": {"vacuum_step_hafnia_less_silica_eV": 1.687, "slab_gap_eV": 2.285, "highest_filled_state_shares": {"Si": 0.0, "O": 0.96, "Hf": 0.04, "Sr": 0.0, "B": 0.0}, "lowest_empty_state_shares": {"Si": 0.36, "O": 0.61, "Hf": 0.0, "Sr": 0.03, "B": 0.0}, "threshold_shift_V": -2.308, "largest_force_left_eV_per_angstrom": 0.063, "dopants": {"B": {"effective_coordination_number": 3.42, "oxygen_bond_angstrom": 1.417, "share_of_its_oxygens_on_Si": 0.29, "share_of_its_oxygens_on_Hf": 0.57}, "Sr": {"effective_coordination_number": 5.95, "oxygen_bond_angstrom": 2.57, "share_of_its_oxygens_on_Si": 0.57, "share_of_its_oxygens_on_Hf": 0.49}}, "Si_O_Si_bridges": 44, "oxygens_on_one_Si": 9, "O_O_bonds": 0}, "structure_from_the_learned_potentials": {"cell_angstrom": [10.5, 10.5, 29.0], "elements": "Si O O Si Si O O O O Si O O O Si O Si O Si O O O O Si O Si Si Si Si O O Si O O O Si Si Si Si O O O O Si O O O Si O O O O O O O O Si O O O O O O O O O Si O Si O Si O Si O O O Hf O O Hf O Hf Hf Hf O O Hf Hf O Hf O O O Hf O Hf O O O O O Hf Hf O O Hf O Hf O O O O O O Hf Hf O O Hf O O O O O Hf O Hf O O O Hf O Hf O O O Hf Hf O O Hf O O O O O O Sr O O Sr Sr O B B Sr O Sr O O O Sr", "tags": "01111010111010101101110001110011001101001000010100111111110111100010000121221121212121122221121111212221221111211112212212112222221221121211212111111111111111111", "positions_angstrom": [[6.169, 8.598, 8.467], [9.015, 9.772, 12.196], [9.721, 3.093, 9.805], [9.802, 9.957, 10.853], [6.247, 9.672, 13.709], [3.147, 6.063, 6.707], [3.2, 5.363, 10.817], [7.966, 6.501, 5.964], [5.549, 8.245, 9.933], [8.578, 8.076, 12.942], [8.395, 0.744, 16.07], [3.481, 0.656, 8.127], [7.665, 3.768, 14.084], [1.668, 5.991, 7.398], [5.507, 8.616, 12.623], [1.436, 3.488, 6.098], [0.642, 0.444, 16.058], [1.814, 0.261, 12.424], [7.749, 8.847, 8.658], [10.014, 4.869, 14.194], [4.966, 1.164, 10.144], [1.689, 7.376, 11.421], [9.06, 3.06, 6.444], [9.16, 4.525, 7.088], [2.323, 1.757, 8.315], [10.004, 4.004, 11.117], [8.505, 4.981, 13.445], [1.822, 6.072, 10.473], [2.502, 4.258, 5.085], [5.231, 5.897, 5.307], [9.285, 8.369, 8.539], [8.729, 4.707, 11.811], [0.892, 1.212, 8.836], [1.892, 6.64, 8.877], [6.098, 7.676, 11.397], [0.594, 3.687, 13.83], [6.396, 6.218, 6.451], [1.391, 7.876, 12.975], [6.425, 4.864, 7.388], [9.197, 1.808, 7.477], [7.716, 8.969, 14.044], [5.918, 7.503, 7.307], [6.14, 3.351, 6.811], [2.119, 2.193, 6.762], [5.834, 2.175, 7.881], [2.897, 2.658, 9.562], [3.899, 4.96, 5.735], [4.436, 5.143, 13.348], [10.445, 3.09, 5.504], [4.702, 3.563, 6.062], [1.984, 7.126, 14.251], [0.882, 10.418, 11.12], [0.563, 5.116, 10.616], [2.068, 4.195, 13.782], [5.625, 6.11, 11.325], [3.86, 2.157, 10.816], [4.651, 3.403, 11.487], [9.154, 0.593, 9.887], [7.493, 2.953, 5.929], [8.211, 6.549, 13.689], [7.707, 7.741, 11.553], [10.332, 9.103, 7.615], [0.124, 3.086, 12.33], [9.209, 6.753, 8.295], [0.376, 6.528, 6.477], [5.028, 0.92, 8.546], [9.979, 8.564, 10.047], [9.854, 1.72, 8.96], [5.696, 10.062, 8.046], [9.309, 6.097, 6.847], [1.32, 4.409, 7.458], [4.48, 5.053, 11.78], [7.32, 10.133, 22.097], [9.038, 3.402, 20.294], [2.066, 2.397, 23.863], [5.571, 3.769, 22.387], [5.609, 8.857, 17.782], [6.413, 0.678, 13.188], [3.822, 6.352, 23.49], [1.794, 3.696, 20.235], [2.07, 3.767, 22.39], [6.622, 0.056, 16.871], [9.07, 9.019, 22.39], [6.06, 1.998, 16.719], [5.573, 5.207, 23.914], [2.153, 4.781, 18.47], [0.47, 7.985, 19.655], [7.319, 7.607, 21.906], [0.322, 6.354, 23.49], [0.317, 7.606, 21.906], [9.07, 7.648, 23.863], [4.157, 5.292, 18.496], [0.256, 2.504, 19.723], [5.572, 10.457, 23.913], [3.214, 5.436, 15.01], [3.455, 0.088, 17.77], [9.029, 1.635, 18.552], [3.354, 2.888, 18.152], [2.067, 7.647, 23.865], [0.882, 0.772, 18.793], [2.069, 9.018, 22.391], [7.322, 6.354, 23.489], [3.815, 7.606, 21.907], [8.149, 9.261, 17.583], [0.32, 1.104, 23.488], [0.32, 10.132, 22.1], [2.172, 1.552, 17.362], [6.152, 3.298, 19.44], [2.06, 9.033, 20.244], [7.062, 6.826, 18.624], [0.316, 2.355, 21.904], [6.524, 5.14, 17.161], [4.413, 6.944, 15.746], [7.249, 8.743, 19.361], [9.791, 10.476, 17.501], [9.07, 10.457, 23.913], [3.814, 2.355, 21.904], [5.159, 3.575, 17.66], [0.322, 4.883, 22.1], [2.071, 10.456, 23.914], [2.506, 1.555, 15.325], [5.568, 2.399, 23.859], [0.769, 3.244, 17.874], [5.067, 6.85, 17.572], [2.073, 5.206, 23.915], [3.821, 1.105, 23.488], [9.067, 2.399, 23.859], [3.82, 4.882, 22.1], [5.568, 7.648, 23.861], [9.07, 3.769, 22.388], [4.346, 4.068, 15.866], [7.321, 1.105, 23.486], [3.82, 10.131, 22.1], [6.739, 0.342, 19.047], [5.543, 9.826, 15.188], [5.57, 9.019, 22.389], [3.807, 9.283, 19.233], [7.316, 2.358, 21.903], [9.124, 8.849, 20.176], [7.486, 2.026, 19.867], [9.071, 5.207, 23.913], [0.256, 8.673, 17.781], [7.321, 4.884, 22.098], [3.336, 7.76, 18.182], [0.905, 0.791, 13.618], [0.242, 2.548, 14.949], [8.856, 3.314, 16.566], [0.927, 6.189, 19.161], [8.839, 5.628, 17.427], [8.74, 1.18, 13.686], [1.736, 9.166, 8.938], [1.882, 5.421, 16.54], [1.141, 1.315, 14.97], [7.576, 5.84, 17.766], [3.248, 9.092, 15.708], [5.473, 8.893, 20.312], [10.439, 6.803, 16.115], [2.281, 9.294, 12.971], [10.266, 7.921, 13.186], [3.004, 1.269, 11.908], [5.295, 2.707, 14.173]]}, "structure_after_r2SCAN": {"cell_angstrom": [10.5, 10.5, 29.0], "elements": "Si O O Si Si O O O O Si O O O Si O Si O Si O O O O Si O Si Si Si Si O O Si O O O Si Si Si Si O O O O Si O O O Si O O O O O O O O Si O O O O O O O O O Si O Si O Si O Si O O O Hf O O Hf O Hf Hf Hf O O Hf Hf O Hf O O O Hf O Hf O O O O O Hf Hf O O Hf O Hf O O O O O O Hf Hf O O Hf O O O O O Hf O Hf O O O Hf O Hf O O O Hf Hf O O Hf O O O O O O Sr O O Sr Sr O B B Sr O Sr O O O Sr", "tags": "01111010111010101101110001110011001101001000010100111111110111100010000121221121212121122221121111212221221111211112212212112222221221121211212111111111111111111", "positions_angstrom": [[6.169, 8.598, 8.467], [8.939, 9.782, 12.144], [9.667, 3.13, 9.707], [9.771, 9.951, 10.834], [6.124, 9.702, 13.582], [3.147, 6.063, 6.707], [3.155, 5.34, 10.794], [7.966, 6.501, 5.964], [5.486, 8.211, 9.877], [8.48, 8.099, 12.871], [8.106, 0.735, 15.893], [3.481, 0.656, 8.127], [7.596, 3.798, 13.967], [1.668, 5.991, 7.398], [5.393, 8.605, 12.526], [1.436, 3.488, 6.098], [0.351, 0.453, 15.885], [1.746, 0.258, 12.388], [7.749, 8.847, 8.658], [9.947, 4.925, 14.011], [4.953, 1.158, 10.137], [1.652, 7.381, 11.4], [9.06, 3.06, 6.444], [9.16, 4.525, 7.088], [2.323, 1.757, 8.315], [9.918, 4.042, 11.028], [8.424, 5.017, 13.324], [1.786, 6.068, 10.473], [2.502, 4.258, 5.085], [5.231, 5.897, 5.307], [9.28, 8.366, 8.54], [8.631, 4.758, 11.677], [0.892, 1.212, 8.836], [1.892, 6.64, 8.877], [6.029, 7.655, 11.35], [0.493, 3.702, 13.7], [6.396, 6.218, 6.451], [1.293, 7.882, 12.948], [6.425, 4.864, 7.388], [9.197, 1.808, 7.477], [7.576, 8.981, 13.942], [5.918, 7.503, 7.307], [6.14, 3.351, 6.811], [2.119, 2.193, 6.762], [5.834, 2.175, 7.881], [2.905, 2.667, 9.538], [3.899, 4.96, 5.735], [4.389, 5.139, 13.314], [10.445, 3.09, 5.504], [4.702, 3.563, 6.062], [1.86, 7.113, 14.212], [0.86, 10.377, 11.06], [0.505, 5.136, 10.541], [1.976, 4.186, 13.574], [5.59, 6.082, 11.267], [3.842, 2.144, 10.814], [4.633, 3.393, 11.458], [9.142, 0.597, 9.867], [7.493, 2.953, 5.929], [8.096, 6.573, 13.578], [7.634, 7.776, 11.457], [10.33, 9.1, 7.615], [0.006, 3.09, 12.209], [9.209, 6.753, 8.295], [0.376, 6.528, 6.477], [5.028, 0.92, 8.546], [9.959, 8.553, 10.037], [9.854, 1.72, 8.96], [5.696, 10.062, 8.046], [9.309, 6.097, 6.847], [1.32, 4.409, 7.458], [4.442, 5.04, 11.756], [6.911, 10.001, 21.913], [8.637, 3.344, 20.091], [1.658, 2.265, 23.679], [5.162, 3.637, 22.203], [5.283, 8.866, 17.576], [6.314, 0.681, 12.999], [3.413, 6.22, 23.306], [1.402, 3.621, 20.06], [1.661, 3.635, 22.206], [6.349, 0.06, 16.778], [8.661, 8.887, 22.206], [5.897, 2.046, 16.742], [5.164, 5.075, 23.73], [1.811, 4.698, 18.336], [0.056, 7.891, 19.511], [6.91, 7.475, 21.722], [-0.087, 6.222, 23.306], [-0.092, 7.474, 21.722], [8.661, 7.516, 23.679], [3.802, 5.282, 18.364], [-0.134, 2.414, 19.572], [5.163, 10.325, 23.729], [3.062, 5.366, 14.932], [3.147, 0.081, 17.669], [8.666, 1.534, 18.416], [3.022, 2.87, 18.009], [1.658, 7.515, 23.681], [0.556, 0.714, 18.634], [1.66, 8.886, 22.207], [6.913, 6.222, 23.305], [3.406, 7.474, 21.723], [7.821, 9.306, 17.485], [-0.089, 0.972, 23.304], [-0.089, 9.999, 21.916], [1.862, 1.517, 17.235], [5.662, 3.267, 19.475], [1.65, 8.922, 20.059], [6.797, 6.856, 18.43], [-0.093, 2.223, 21.72], [6.232, 5.072, 17.116], [4.254, 6.864, 15.661], [6.886, 8.746, 19.242], [9.495, 10.45, 17.335], [8.661, 10.325, 23.729], [3.405, 2.223, 21.72], [4.842, 3.57, 17.621], [-0.087, 4.751, 21.916], [1.662, 10.324, 23.73], [2.302, 1.476, 15.215], [5.159, 2.266, 23.675], [0.407, 3.178, 17.717], [4.782, 6.838, 17.515], [1.664, 5.074, 23.731], [3.412, 0.972, 23.304], [8.658, 2.266, 23.675], [3.412, 4.75, 21.916], [5.159, 7.516, 23.678], [8.662, 3.637, 22.204], [4.128, 3.954, 15.749], [6.912, 0.973, 23.302], [3.411, 9.999, 21.916], [6.345, 0.295, 18.965], [5.354, 9.905, 15.012], [5.161, 8.887, 22.205], [3.403, 9.242, 19.118], [6.907, 2.226, 21.719], [8.745, 8.776, 20.025], [7.074, 2.008, 19.708], [8.662, 5.075, 23.729], [-0.103, 8.646, 17.65], [6.912, 4.752, 21.914], [3.008, 7.771, 17.959], [0.732, 0.806, 13.473], [0.098, 2.578, 14.812], [8.592, 3.291, 16.489], [0.545, 6.148, 18.846], [8.538, 5.635, 17.207], [8.623, 1.207, 13.602], [1.73, 9.16, 8.975], [1.653, 5.253, 16.359], [0.943, 1.302, 14.845], [7.29, 5.84, 17.601], [3.139, 9.062, 15.64], [5.066, 8.732, 20.112], [10.309, 6.747, 16.099], [2.194, 9.301, 12.966], [10.17, 7.932, 13.095], [2.954, 1.245, 11.862], [5.285, 2.714, 14.149]]}, "run_times": ["melt and quench of 2 cells with the learned potential PET-MAD, 64 runs (161 atoms): 2,542 to 6,473 s each on 4 vCPUs (AMD EPYC, Intel Xeon).", "r²SCAN relaxation, 127 runs (161 atoms): 115 to 875 s each on 16 vCPUs (AMD EPYC, Intel Xeon).", "HSE06 single point, 4 runs (161 atoms): 391 to 465 s each on 16 vCPUs (AMD EPYC)."]}